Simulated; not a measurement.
{"formula": "C7H5N3O2", "space_group": "P-1", "property": "relaxed structure and formation energy", "method": {"name": "r²SCAN+rVV10", "program": "dft", "known_error": "On molecular and organic crystals with hydrogen in our tests, none with a Hubbard U, it put 14 formation energies 0.1 eV per atom below their measured enthalpies, and made volumes 5% too small, on average. Its competing phases and elements may have used any of our builds. Put on one zero, their energies agreed within 0.13 meV per atom in nine of ten, but about one magnetic run in fifty ended in another state."}, "notes": ["The hull is built from a list of measured and predicted phases of these elements, in the same method. Most of those were relaxed by a learned potential and then loosely by DFT, which in a few left the potential's cell as it was.", "The formation energy leaves out zero-point energy, which matters with so much hydrogen.", "The cohesive energy is relative to free atoms, and not to free molecules.", "An organic compound can lie far above the hull and still keep, since its bonds change only over high barriers.", "The groups are judged by their atoms' distances, and leave out bonds to metals.", "A label such as C1 counts that element's sites, in the structure's order.", "The formation energy is relative to graphite, H₂ molecules, O₂ molecules and N₂ molecules.", "Our list of phases has no other structure of this formula, so none was compared.", "In a crystal of molecules, the gap in r²SCAN+rVV10 was typically 35 to 45% narrower than by G₀W₀ in our tests."], "values": {"formation_energy_eV_per_atom": -0.127, "energy_above_hull_meV_per_atom": 315, "cohesive_energy_eV_per_atom": 5.17, "band_gap_eV": 2.75, "gap_is_direct": true, "least_direct_gap_eV": 2.75, "density_g_per_cm3": 1.6, "volume_Å3_per_atom": 9.97, "magnetic_order": "none", "covalent_groups_of_non_metals_per_formula_unit": {"C7H5N3O2": 1}, "dimensions_of_bonding": 0, "is_polar": false, "nearest_neighbours_Å": {"H–O": 1.02, "C–H": 1.08, "N–N": 1.13, "C–O": 1.24, "C–C": 1.39}, "neighbours": {"C1, C2, C3 and C6": "1 H at 1.08 Å and 2 C at 1.39 to 1.40 Å (C–C–C 119 to 120°)", "C4": "2 C at 1.39 and 1.40 Å and 1 N at 1.42 Å", "C5": "3 C (1 at 1.39, 1 at 1.40 and 1 at 1.48 Å)", "C7": "2 O at 1.24 and 1.31 Å (123° apart) and 1 C at 1.48 Å", "H1, H2, H3 and H5": "1 C at 1.08 Å", "H4": "1 O at 1.02 Å, facing 1 O at 1.56 Å (O–H···O 175°)", "O1": "1 H at 1.02 Å and 1 C at 1.31 Å", "O2": "1 C at 1.24 Å", "N1": "1 N at 1.13 Å", "N2": "2 N at 1.13 and 1.23 Å (173° apart)", "N3": "1 N at 1.23 Å and 1 C at 1.42 Å (N–N–C 118°)"}, "lowest_mixture_of_other_formulas": [{"formula": "NH4CH2O2N", "space_group": "Ibam", "share_of_atoms": 0.404, "formation_energy_eV_per_atom": -0.731, "structure_is_from": "the Materials Project"}, {"formula": "C", "share_of_atoms": 0.36}, {"formula": "NH4HCO3", "space_group": "Pccn", "share_of_atoms": 0.147, "formation_energy_eV_per_atom": -0.965, "structure_is_from": "the Materials Project"}, {"formula": "N2", "space_group": "P4_2/mnm", "share_of_atoms": 0.088, "formation_energy_eV_per_atom": -0.047, "structure_is_from": "the Materials Project"}], "energy_above_that_mixture_meV_per_atom": 315}, "measured": ["Measured at 80 K: a = 3.764 Å, b = 6.539 Å, c = 15.141 Å, α = 80.83°, β = 83.77° and γ = 86.19° (Takayama et al., Acta Crystallographica B, 2010; COD 2104837). The relaxed volume is 7.2% smaller. In the measured cell, the relaxed fractional coordinates put every atom but H within 0.10 Å of its measured place, and every H within 0.25 Å. A measured place of H is often rough, above all where it was found with X-rays, which hardly see H and put it too near the atom that it is bonded to.", "Measured: volume 10.74 Å³/atom (80 K, diffraction)."], "structure": {"cell": {"a": 3.624, "b": 6.349, "c": 15.094, "alpha": 80.64, "beta": 83.38, "gamma": 83.84}, "sites": [["C", "2i", 0.1135, 0.4406, 0.2839], ["C", "2i", 0.1814, 0.5336, 0.1946], ["C", "2i", 0.18, 0.547, 0.353], ["C", "2i", 0.3169, 0.7356, 0.1744], ["C", "2i", 0.3163, 0.7484, 0.3322], ["C", "2i", 0.3856, 0.8441, 0.2428], ["C", "2i", 0.3944, 0.8624, 0.4048], ["H", "2i", 0.005, 0.2849, 0.2996], ["H", "2i", 0.1283, 0.4503, 0.1409], ["H", "2i", 0.1283, 0.4743, 0.4227], ["H", "2i", 0.3565, 0.8547, 0.5334], ["H", "2i", 0.4938, 0.9998, 0.2268], ["O", "2i", 0.284, 0.7718, 0.4868], ["O", "2i", 0.4474, 0.9706, 0.6109], ["N", "2i", 0.2169, 0.7065, 0.9607], ["N", "2i", 0.2956, 0.7605, 0.0234], ["N", "2i", 0.397, 0.8388, 0.0847]], "relaxed_in": "r²SCAN+rVV10", "before_relaxation": {"source": "a measured one from the Crystallography Open Database", "space_group": "P-1", "cell": {"a": 3.764, "b": 6.539, "c": 15.141, "alpha": 80.83, "beta": 83.77, "gamma": 86.19}, "sites": [["C", "2i", 0.103, 0.4536, 0.2832], ["C", "2i", 0.1677, 0.5447, 0.1946], ["C", "2i", 0.1735, 0.5554, 0.3521], ["C", "2i", 0.3026, 0.7407, 0.175], ["C", "2i", 0.311, 0.7511, 0.3316], ["C", "2i", 0.3763, 0.8445, 0.2431], ["C", "2i", 0.3922, 0.8615, 0.4045], ["H", "2i", 0.022, 0.321, 0.2951], ["H", "2i", 0.109, 0.468, 0.146], ["H", "2i", 0.14, 0.491, 0.4125], ["H", "2i", 0.378, 0.857, 0.539], ["H", "2i", 0.465, 0.976, 0.2287], ["O", "2i", 0.3004, 0.7758, 0.4858], ["O", "2i", 0.4576, 0.9708, 0.6135], ["N", "2i", 0.2184, 0.7092, 0.9623], ["N", "2i", 0.2887, 0.765, 0.0242], ["N", "2i", 0.3838, 0.8461, 0.0853]]}}, "notes_on_the_results": {"notes": ["DFT reaches this structure both by itself and after a learned potential has taken the relaxation's first steps. No distortion of lower symmetry was looked for, except any that an order of spins or orbitals brings, so the crystal may be unstable against one.", "Its volume ends 7% smaller than in the measured structure from which it began. The calculation leaves out thermal and zero-point expansion.", "The strongest bonds, judged by their lengths, form separate C₇H₅O₂N₃ groups, and the shortest contact between those is H–O at 1.56 Å. Between atoms other than H it is O–O at 2.58 Å.", "No moments survive from a start with parallel spins.", "The band gap is direct, at the zone-boundary point k = (0, 0.5, 0.5). Here k is in the reciprocal axes of the conventional cell."]}, "run_times": {"relaxation_and_ground_state": ["The learned potential PET-MAD, first guess at the structure, which DFT may not use (34 atoms): 2.1 min on 4 vCPUs (AMD EPYC).", "r²SCAN+rVV10 single point, 2 runs (34 atoms, 30 k-points, spin-polarised): 9 to 12 s each on 16 vCPUs (AMD EPYC).", "r²SCAN+rVV10 relaxation, 5 runs (34 atoms): from 6 s (30 k-points, 2 steps) to 18 s (30 k-points, 14 steps) on 16 vCPUs (AMD EPYC), summing to 65 s.", "r²SCAN+rVV10 single point with band energies, 2 runs (34 atoms, 30 k-points): 6 s (bands at 24 k-points) and 8 s (bands at 122 k-points) on 16 vCPUs (AMD EPYC).", "Together these used 35 vCPU-minutes."]}}